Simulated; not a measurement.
{"formula": "BaAg2GeS4", "space_group": "I-42m", "property": "surface energy and band edges", "of": {"face": "(1 0 0)", "termination": "2 S, with BaAg2Ge at 1.29 Å beneath it as cut"}, "method": {"name": "r²SCAN on a slab, with HSE06 for the band edges that are marked so", "program": "dft", "known_error": "In our tests on ten faces, ionisation energies were on average 0.4 eV off in HSE06 and 0.8 in r²SCAN, and up to 1.1 and 1.7 too low (MgO), and seven faces' affinities 0.3 and 0.4 eV off on average, and up to 0.9 and 1.2; the surface energy is untested."}, "notes": ["The cut breaks 7.2 Ag–S (2.60 Å) and 7.2 Ba–S (3.26 Å) bonds per nm², for the two new faces together.", "The slab is bare and stoichiometric. A learned potential (PET-OMat) chose its cut and starting positions, from which r²SCAN relaxed it, with its middle held. A reconstruction may have been missed.", "The remaining notes are on the crystal's structure and ground state.", "r²SCAN puts Cu's and Ag's filled d levels too high, so such a compound's gap is typically 0.6 to 1.1 eV too narrow, and can close."], "caution": "Some of these results are doubtful; see the notes after them.", "structure": {"cell": {"a": 6.827, "c": 8.137}, "sites": [["Ag", "4d", 0, 0.5, 0.25], ["Ba", "2a", 0, 0, 0], ["Ge", "2b", 0, 0, 0.5], ["S", "8i", 0.189, 0.189, 0.3447]], "relaxed_in": "r²SCAN", "starting_structure": "a measured one from the Crystallography Open Database", "slab": {"atoms": 48, "thickness_A": 20.5, "surface_cell": {"a": 6.83, "b": 8.14, "gamma": 90.0}}}, "values": {"surface_energy_J_per_m2": 0.35, "ionisation_energy_eV": 5.13, "electron_affinity_eV": 4.08, "ionisation_energy_hse06_eV": 5.56, "electron_affinity_hse06_eV": 3.89, "gap_at_face_eV": 1.05, "tensile_surface_stress_averaged_over_directions_N_per_m": 1.3, "outer_atoms_move_out_from_slab_middle_A": {"S": 0.12}}, "ground_state": {"method": "r²SCAN", "program": "dft", "energy_above_hull_meV_per_atom": 0, "magnetic_order": "none"}, "notes_on_the_results": {"notes": ["Relaxing forms new Ag–Ag bonds of 2.86 Å.", "The surface stress isn't converged with thickness: a thinner slab gives 1.1 N/m."]}, "run_times": {"this_property": ["The learned potential PET-OMat, first guess at the structure, which DFT may not use (8 atoms): 10 s on 4 vCPUs (Intel Xeon).", "The learned potential PET-OMat, screening and relaxations of candidate slabs, 3 runs (at most 128 atoms): from 52 s (1 face) to 5.0 min (13 faces) on 16 vCPUs (AMD EPYC), summing to 7.1 min.", "r²SCAN relaxation in a fixed cell, 6 runs (cell with vacuum): from 21 s (24 atoms, 9 k-points, 5 steps) to 58 s (64 atoms, 6 k-points, 6 steps) on 16 vCPUs (AMD EPYC), summing to 3.5 min.", "r²SCAN single point, 8 runs: from 6 s (8 atoms, 54 k-points) to 52 s (40 atoms, 9 k-points, cell with vacuum) on 4 vCPUs (AMD EPYC), summing to 3.7 min.", "r²SCAN single point, 3 runs (cell with vacuum): from 19 s (48 atoms, 9 k-points) to 31 s (64 atoms, 6 k-points) on 16 vCPUs (AMD EPYC), summing to 70 s.", "r²SCAN single point with band energies, 3 runs (cell with vacuum): from 34 s (40 atoms, 9 k-points, bands at 16 k-points) to 96 s (64 atoms, 6 k-points, bands at 14 k-points) on 16 vCPUs (AMD EPYC), summing to 2.9 min.", "r²SCAN single point with band energies, 2 runs (8 atoms, bands at 1 k-point): 6 s (45 k-points) and 8 s (5×5×5 k-mesh) on 4 vCPUs (AMD EPYC).", "HSE06 single point with band energies (8 atoms, 5×5×5 k-mesh, bands at 3 k-points): 42 s on 16 vCPUs (AMD EPYC).", "HSE06 single point, 2 runs (4 k-points, cell with vacuum): 27 s (24 atoms) and 49 s (32 atoms) on 16 vCPUs (AMD EPYC).", "Together these used 4.7 vCPU-hours.", "These runs were for 3 cuts of its faces together."]}}